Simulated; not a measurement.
{"formula": "Re", "space_group": "P6_3/mmc", "property": "surface energy and work function", "of": {"face": "(1 0 -1 1)", "termination": "Re, with Re at 0.35 Å beneath it as cut"}, "method": {"name": "r²SCAN on a slab", "program": "dft", "known_error": "In our r²SCAN tests, work functions were 0.2 eV too low on average and up to 0.7 (37 faces of 16 crystals), and five elements' mean surface energies within 21% of measurement; compounds' are untested."}, "notes": ["The surface stress is rough: in our test on one face of a metal, it went from 0.8 to 1.9 N/m with the mesh and the thickness.", "The cut breaks 50.1 Re–Re (2.74 to 2.76 Å) bonds per nm², for the two new faces together.", "The slab is bare and stoichiometric. A learned potential (PET-OMat) chose its cut and starting positions, from which r²SCAN relaxed it. A reconstruction may have been missed, and no other thickness was tried.", "The values leave out spin–orbit coupling."], "caution": "The crystal's structure or ground state is in some doubt; see the notes after the results.", "structure": {"cell": {"a": 2.758, "c": 4.462}, "sites": [["Re", "2c", "1/3", "2/3", 0.25]], "relaxed_in": "r²SCAN", "starting_structure": "a measured one from the Crystallography Open Database", "slab": {"atoms": 14, "thickness_A": 14.7, "surface_cell": {"a": 2.76, "b": 5.25, "gamma": 74.8}}}, "values": {"surface_energy_J_per_m2": 3.58, "work_function_eV": 4.99, "tensile_surface_stress_averaged_over_directions_N_per_m": 6.1, "outer_atoms_move_out_from_slab_middle_A": {"Re": -0.07}}, "measured": ["Measured: work function 5.36 eV ((10-11) face, clean, annealed below 800 K, second of two surface structures; flat facet may raise measured value, probe-hole field emission).", "Measured: work function 5.25 eV ((10-11) face, clean, annealed below 800 K, first of two surface structures; flat facet may raise measured value, probe-hole field emission)."], "ground_state": {"method": "r²SCAN", "program": "dft", "energy_above_hull_meV_per_atom": 0, "magnetic_order": "none"}, "notes_on_the_results": {"notes": ["The remaining notes are on the crystal's structure and ground state.", "Learned potentials relaxed some other structures of this formula and put them higher, and DFT didn't calculate them, so one may still be lower."]}, "run_times": {"this_property": ["The learned potential PET-OMat, first guess at the structure, which DFT may not use (2 atoms): 9 s on 4 vCPUs (AMD EPYC).", "The learned potential PET-OMat, screening and relaxations of candidate slabs, 3 runs (at most 112 atoms): from 17 s (1 face) to 70 s (12 faces) on 16 vCPUs (AMD EPYC), summing to 1.9 min.", "r²SCAN relaxation in a fixed cell (8 atoms, 196 k-points, cell with vacuum, 4 steps): 19 s on 4 vCPUs (AMD EPYC).", "r²SCAN relaxation in a fixed cell, 2 runs (14 atoms, cell with vacuum): 39 s (126 k-points, 3 steps) and 1.8 min (98 k-points, 9 steps) on 16 vCPUs (AMD EPYC).", "r²SCAN single point, 4 runs: from 3 s (2 atoms, 6,000 k-points) to 19 s (2 atoms, 6,820 k-points) on 4 vCPUs (AMD EPYC), summing to 41 s.", "r²SCAN single point, 2 runs (14 atoms, cell with vacuum): 12 s (260 k-points) and 27 s (220 k-points) on 16 vCPUs (AMD EPYC).", "Together these used 84 vCPU-minutes.", "These runs were for 3 cuts of its faces together."]}}